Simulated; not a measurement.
{"formula": "Y6CN2S3", "space_group": "C2/m", "property": "Bader charges", "method": {"name": "r²SCAN, with Bader's analysis of the density", "program": "our DFT code", "known_error": "In our tests on over 100 crystals, our DFT code's and VASP's mean charges of an element differed by 0.01 e in the median, and by about 0.3 e at most, in perchlorates, where our DFT code's match a calculation with all the electrons."}, "notes": ["A Bader charge is not an oxidation state: in a salt it's usually smaller, and in an alloy it also counts how the atoms share the space.", "Our own script averages the atoms' charges, and gives any maximum of the density on a bond between two like atoms of a non-metal or metalloid to those atoms.", "Electrons between the atoms, as in an electride, count as an atom's unless the density has a maximum there."], "values": {"mean_charges_e": {"Y": 1.84, "C": -2.36, "N": -2.03, "S": -1.53}, "mean_basin_volumes_Å3": {"Y": 14.2, "C": 20.3, "N": 17.6, "S": 25.5}}, "structure": {"cell": {"a": 6.329, "b": 10.959, "c": 6.613, "beta": 108.63}, "sites": [["Y", "4i", 0.2636, 0, 0.7893], ["Y", "8j", 0.2373, 0.1669, 0.2112], ["C", "2a", 0, 0, 0], ["N", "4g", 0, 0.3334, 0], ["S", "2d", 0, 0.5, 0.5], ["S", "4h", 0, 0.1663, 0.5]], "relaxed_in": "r²SCAN", "starting_structure": "a calculated one from the Alexandria database"}, "ground_state": {"method": "r²SCAN", "program": "our DFT code", "energy_above_hull_meV_per_atom": 10, "magnetic_order": "none"}, "run_times": {"this_property": ["Our DFT code, r²SCAN single point with Bader charges (12 atoms, 448 k-points): 15 s on 16 vCPUs (AMD EPYC)."]}}